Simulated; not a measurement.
{"formula": "Ag2O", "space_group": "Pn-3m", "property": "surface energy and band edges", "of": {"face": "(2 2 1)", "terminations": ["2 Ag, with O at 0.40 Å beneath it as cut", "O, with 2 Ag at 0.40 Å beneath it as cut"]}, "method": {"name": "r²SCAN on a slab", "program": "dft"}, "notes": ["The cut breaks 5.9 Ag–O (2.06 Å) bonds per nm², for the two new faces together.", "The slab's two sides differ, so its energy and stress are their means, and any pair of numbers is in the order of the terminations.", "The slab is bare and stoichiometric. A learned potential (PET-OMat) chose its cut.", "The remaining notes are on the crystal's structure and ground state.", "r²SCAN puts Cu's and Ag's filled d levels too high, so such a compound's gap is typically 0.8 to 1.5 eV too narrow, and can close."], "caution": "Some of these results are doubtful; see the notes after them.", "structure": {"origin_choice": 2, "cell": {"a": 4.757}, "sites": [["Ag", "4b", 0, 0, 0], ["O", "2a", 0.25, 0.25, 0.25]], "relaxed_in": "r²SCAN", "starting_structure": "a measured one from the Crystallography Open Database", "slab": {"atoms": 66, "thickness_A": 17.4, "surface_cell": {"a": 6.73, "b": 10.64, "gamma": 71.6}}}, "values": {"mean_surface_energy_J_per_m2": null, "ionisation_energy_eV": null, "electron_affinity_eV": null}, "ground_state": {"method": "r²SCAN", "program": "dft", "energy_above_hull_meV_per_atom": 0, "magnetic_order": "none"}, "notes_on_the_results": {"notes": ["As cut, the slab seems to have an electric field inside, from a polar cut or from charge that passes between its sides, and it wasn't relaxed. Another termination of this face needn't have one. Such a field tilts a slab's levels, and makes its energy depend on its thickness. So its figures are unreliable, and none is given as a value."], "on_the_method": {"known_error": "None applies, since it gives no value."}}, "run_times": {"this_property": ["The learned potential PET-OMat, first guess at the structure, which DFT may not use (6 atoms): 9 s on 4 vCPUs (AMD EPYC).", "The learned potential PET-OMat, screening and relaxations of candidate slabs, 3 runs (at most 128 atoms): from 1.9 min (1 face) to 5.2 min (8 faces) on 16 vCPUs (AMD EPYC), summing to 11 min.", "r²SCAN relaxation in a fixed cell, 8 runs (cell with vacuum): from 74 s (60 atoms, 8 k-points, 5 steps) to 14 min (132 atoms, 6 k-points, 8 steps) on 16 vCPUs (AMD EPYC), summing to 36 min.", "r²SCAN single point, 14 runs: from 21 s (12 atoms, 198 k-points) to 5.6 min (132 atoms, 9 k-points, cell with vacuum) on 16 vCPUs, summing to 35 min.", "r²SCAN single point, 3 runs: from 13 s (12 atoms, 160 k-points) to 37 s (12 atoms, 195 k-points) on 4 vCPUs (AMD EPYC), summing to 70 s.", "r²SCAN single point with band energies, 3 runs (cell with vacuum): from 4.5 min (84 atoms, 15 k-points, bands at 17 k-points) to 11 min (132 atoms, 9 k-points, bands at 14 k-points) on 16 vCPUs (AMD EPYC), summing to 21 min.", "r²SCAN single point with band energies, 2 runs (6 atoms, bands at 1 k-point): 6 s (128 k-points) and 6 s (256 k-points) on 4 vCPUs (AMD EPYC).", "HSE06 single point (6 atoms, 128 k-points): 11 s on 16 vCPUs (AMD EPYC).", "HSE06 single point (60 atoms, 6 k-points, cell with vacuum): 35 min on 32 vCPUs (AMD EPYC).", "Together these used 46 vCPU-hours.", "These runs were for 5 cuts of its faces together."]}}